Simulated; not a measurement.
{"formula": "C44H32O2P2", "space_group": "C2", "property": "Bader charges", "method": {"name": "r²SCAN+rVV10, with Bader's analysis of the density", "program": "our DFT code", "known_error": "In our tests on over 100 crystals, our DFT code's and VASP's mean charges of an element differed by 0.01 e in the median, and by about 0.3 e at most, in perchlorates, where our DFT code's match a calculation with all the electrons."}, "notes": ["Sites are numbered by element in the order of the structure's list, and are given only where an element's atoms differ by 0.05 e or more.", "A Bader charge is not an oxidation state: in a salt it's usually smaller, and in an alloy it also counts how the atoms share the space.", "Our own script averages the atoms' charges, and gives any maximum of the density on a bond between two like atoms of a non-metal or metalloid to those atoms.", "The remaining notes are on the crystal's structure and ground state.", "In a crystal of molecules, the gap in r²SCAN+rVV10 was typically 35 to 45% narrower than by G₀W₀ in our tests."], "values": {"mean_charges_e": {"C": -0.07, "H": 0.06, "P": 1.89, "O": -1.38}, "charges_of_unlike_sites_e": {"C1": -0.04, "C2": 0.51, "C3": -0.05, "C4": 0.03, "C5": -0.03, "C6": -0.04, "C7": -0.64, "C8": -0.05, "C9": -0.04, "C10": -0.02, "C11": -0.05, "C12": -0.05, "C13": -0.04, "C14": -0.03, "C15": -0.01, "C16": -0.04, "C17": -0.05, "C18": -0.04, "C19": -0.62, "C20": -0.05, "C21": -0.03, "C22": -0.05}, "mean_basin_volumes_Å3": {"C": 11.5, "H": 6.8, "P": 17.0, "O": 13.4}}, "structure": {"cell": {"a": 17.994, "b": 9.967, "c": 12.124, "beta": 131.14}, "sites": [["C", "4c", 0.0121, 0, 0.1727], ["C", "4c", 0.022, 0.367, 0.1512], ["C", "4c", 0.023, 0.795, 0.2883], ["C", "4c", 0.035, 0.4607, 0.0811], ["C", "4c", 0.0448, 0.8449, 0.7023], ["C", "4c", 0.0528, 0.8734, 0.2282], ["C", "4c", 0.0582, 0.0491, 0.8218], ["C", "4c", 0.0847, 0.9722, 0.7559], ["C", "4c", 0.0883, 0.3564, 0.3049], ["C", "4c", 0.1191, 0.545, 0.1657], ["C", "4c", 0.1319, 0.5616, 0.621], ["C", "4c", 0.1375, 0.6409, 0.1001], ["C", "4c", 0.1367, 0.5157, 0.734], ["C", "4c", 0.1706, 0.4365, 0.3883], ["C", "4c", 0.189, 0.5311, 0.3217], ["C", "4c", 0.2011, 0.6539, 0.6511], ["C", "4c", 0.2089, 0.2027, 0.6622], ["C", "4c", 0.211, 0.5601, 0.8765], ["C", "4c", 0.2187, 0.1519, 0.0925], ["C", "4c", 0.2211, 0.7187, 0.1843], ["C", "4c", 0.2253, 0.2, 0.2068], ["C", "4c", 0.2248, 0.1109, 0.595], ["H", "4c", 0.0345, 0.0602, 0.1243], ["H", "4c", 0.0527, 0.6947, 0.3273], ["H", "4c", 0.067, 0.7851, 0.6537], ["H", "4c", 0.0751, 0.2813, 0.355], ["H", "4c", 0.0745, 0.526, 0.5099], ["H", "4c", 0.0842, 0.6535, 0.9821], ["H", "4c", 0.0839, 0.4428, 0.7127], ["H", "4c", 0.1064, 0.8351, 0.2222], ["H", "4c", 0.137, 0.0112, 0.7473], ["H", "4c", 0.1425, 0.2635, 0.5984], ["H", "4c", 0.172, 0.2719, 0.1849], ["H", "4c", 0.1713, 0.0965, 0.4771], ["H", "4c", 0.1983, 0.6912, 0.5645], ["H", "4c", 0.2236, 0.4262, 0.5066], ["H", "4c", 0.2146, 0.5213, 0.9637], ["H", "4c", 0.2337, 0.793, 0.1329], ["P", "4c", 0.1208, 0.2092, 0.9039], ["O", "4c", 0.053, 0.2778, 0.9369]], "relaxed_in": "r²SCAN+rVV10", "starting_structure": "a measured one from the Crystallography Open Database"}, "ground_state": {"method": "r²SCAN+rVV10", "program": "our DFT code", "energy_above_hull_meV_per_atom": 193, "magnetic_order": "none"}, "notes_on_the_results": {"notes": ["The basins leave out 4% of the cell, where the density is under 0.001 electrons per bohr³."]}, "run_times": {"this_property": ["Our DFT code, r²SCAN+rVV10 single point with Bader charges (80 atoms, 45 k-points): 44 s on 16 vCPUs (AMD EPYC)."]}}